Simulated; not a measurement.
{"property": "segregation of a dopant, solute or vacancy to a planar fault", "host": "Cu", "host_structure": "fcc", "fault": "intrinsic stacking fault on (1 1 1)", "guest": "Pd on a site of Cu", "series": ["Guests on sites of Cu at the intrinsic stacking fault on (1 1 1) in fcc Cu"], "definition": "A segregation energy is that of the cell with the guest at a site, less that with it at the reference, 11.4 Å from the fault's middle. A negative one means that the fault binds the guest.", "method": "r²SCAN, with plane waves and PAW, in a fixed periodic cell of 132 sites, in which the faults lie 23 Å apart and the guest 8.8 Å from its images. The learned potential PET-MAD, which knows no charge, relaxed 15 starts, with the guest or its neighbours pushed off each site. r²SCAN relaxed every atom, from each ideal site, keeping each start's symmetry. The plane waves faded out smoothly about a cutoff of 450 eV, with Gaussian smearing of 0.2 eV, and energies are taken to zero width. It was relaxed on 4×4×1 k-points, and its energy is on 7×7×2. The DFT code's search for lower electronic states ran on each final structure, on the coarser mesh, and included magnetic ones. PBEsol and RPBE repeated the main sites as single points on r²SCAN's structures, at 360 and 360 eV. The structures were scaled by 0.997 for PBEsol and 1.027 for RPBE, which brings the pure host to that functional's own volume. There is no spin–orbit coupling, and no vibration or temperature. Neighbours are listed out to 3.08 Å, or to 1.22 times the nearest one's distance if that is more.", "known_errors": "No segregation energy has been checked directly. The changes that they imply in an intrinsic fault's energy missed their check against four measured alloys of Cu and Ag, with 5 to 10% of solute: all fell, as measured, but the median error was 75% (8 mJ/m²), and the three of Cu fell too far. Wider or longer cells, or denser k-meshes, moved the energies of ten substitutional solutes in nonmagnetic elemental metals by 0.005 eV (5%) on average, and at most by 0.02. Larger cells weren't tried in compounds. A search with three times the starts and no symmetry changed one of 13 cases drawn at random, none of them an interstitial, by over 0.01 eV. That was Ni in TiN, by 0.06, which can leave its site in several directions. A metal's expansion is an estimate, corrected by the finer mesh's stress and a guessed stiffness, and can differ by 0.05 Å from its relaxed structure's.", "segregation_energy_on_the_site_nearest_the_fault's_middle_eV": {"r2SCAN": 0.004, "PBEsol": 0.006, "RPBE": 0.006}, "agreement": "Every method is within 0.01 of zero.", "lowest_site_near_the_fault": {"height_ang": -5.17, "segregation_energy_eV": {"r2SCAN": -0.005, "PBEsol": -0.004, "RPBE": -0.003}}, "sites": [{"height_ang": -1.04, "segregation_energy_eV": {"r2SCAN": 0.004, "PBEsol": 0.006, "RPBE": 0.006}, "r2SCAN": {"without_the_guest": {"stacking": "hexagonal", "neighbours_ang": "9 Cu at 2.529, 3 Cu at 2.535", "bader_charge_e": 0.0}, "neighbours_ang": "6 Cu at 2.568, 3 Cu at 2.576, 3 Cu at 2.585", "move_off_the_site_ang": 0.01, "bader_charge_e": -0.41, "segregation_on_the_coarser_mesh_eV": 0.008}}, {"height_ang": -3.1, "segregation_energy_eV": {"r2SCAN": -0.001, "PBEsol": 0.0, "RPBE": 0.001}, "r2SCAN": {"without_the_guest": {"stacking": "cubic", "neighbours_ang": "12 Cu at 2.528", "bader_charge_e": 0.0}, "neighbours_ang": "6 Cu at 2.566, 3 Cu at 2.572, 3 Cu at 2.578", "move_off_the_site_ang": 0.01, "bader_charge_e": -0.41, "segregation_on_the_coarser_mesh_eV": 0.001}}, {"height_ang": -5.17, "segregation_energy_eV": {"r2SCAN": -0.005, "PBEsol": -0.004, "RPBE": -0.003}, "r2SCAN": {"without_the_guest": {"stacking": "cubic", "neighbours_ang": "12 Cu at 2.528", "bader_charge_e": 0.0}, "neighbours_ang": "6 Cu at 2.567, 6 Cu at 2.575", "move_off_the_site_ang": 0.0, "bader_charge_e": -0.41, "segregation_on_the_coarser_mesh_eV": -0.001}}, {"height_ang": -9.3, "segregation_energy_eV": {"r2SCAN": -0.001}, "r2SCAN": {"without_the_guest": {"stacking": "cubic", "neighbours_ang": "12 Cu at 2.528", "bader_charge_e": 0.0}, "neighbours_ang": "6 Cu at 2.567, 6 Cu at 2.575", "move_off_the_site_ang": 0.0, "bader_charge_e": -0.41, "segregation_on_the_coarser_mesh_eV": 0.0}}, {"height_ang": 11.36, "role": "the reference", "stands_at_eV": 0.0, "r2SCAN": {"without_the_guest": {"stacking": "cubic", "neighbours_ang": "12 Cu at 2.528", "bader_charge_e": 0.0}, "neighbours_ang": "6 Cu at 2.567, 6 Cu at 2.575", "move_off_the_site_ang": 0.0, "bader_charge_e": -0.41}}], "change_in_the_fault's_energy_for_each_percent_of_those_sites_mJ_per_m2": {"about": "It's an estimate for dilute guests spread at random, with no segregation. One part sums the energies on the 6 atomic planes of Cu nearest the fault, and is uncertain by about 0.9, from the reference alone. The other is from the fault's own stress, as each per cent changes the lattice by +0.119%, taken as alike along all axes.", "r2SCAN": 0.3, "its_parts": {"from_the_sites": -0.1, "from_the_lattice": 0.4}}, "relaxation_volume_at_the_reference_from_the_cell's_pressure_r2SCAN_ang3": 4.1, "clean_fault_r2SCAN": {"energy_mJ_per_m2": 50.4, "expansion_along_the_normal_ang": 0.01, "volume_for_each_site_ang3": 11.43}, "perfect_crystal_r2SCAN": {"space_group": "Fm-3m (225)", "unstrained_cell_to_which_the_indices_refer": {"a_ang": 3.576, "b_ang": 3.576, "c_ang": 3.576, "alpha": 90.0, "beta": 90.0, "gamma": 90.0}, "bulk_modulus_at_fixed_shape_and_sites_GPa": 162}, "structures_r2SCAN": {"about": "The atoms are those nearest the guest, in Å from it, with z along the fault's normal.", "cell_ang": [[7.585, -4.379, 0.0], [0.0, 8.759, 0.0], [0.0, 0.0, 22.719]], "at_a_height_of_-1.04_ang": ["Pd 0.000 0.000 0.000", "Cu 1.291 2.220 0.007", "Cu 2.568 0.008 0.007", "Cu -1.277 -2.228 0.007", "Cu 1.277 -2.228 0.007", "Cu -2.568 0.008 0.007", "Cu -1.291 2.220 0.007", "Cu 1.285 0.742 -2.105", "Cu 0.000 -1.484 -2.105", "Cu -1.285 0.742 -2.105", "Cu 1.281 0.740 2.120", "Cu 0.000 -1.480 2.120", "Cu -1.281 0.740 2.120", "Cu -2.521 -1.455 -2.062", "Cu 2.521 -1.455 -2.062", "Cu 0.000 2.911 -2.062", "Cu -2.523 -1.457 2.084", "Cu 2.523 -1.457 2.084", "Cu 0.000 2.914 2.084", "Cu 0.000 0.000 4.162", "Cu -3.784 -2.185 0.008", "Cu 0.000 4.369 0.008", "Cu 3.784 -2.185 0.008", "Cu 1.263 -3.659 -2.068", "Cu -2.537 2.923 -2.068", "Cu -1.266 -0.731 -4.144", "Cu 0.000 1.462 -4.144", "Cu 1.266 -0.731 -4.144", "Cu 1.264 -3.657 2.090", "Cu -2.535 2.923 2.090"], "at_the_reference": ["Pd 0.000 0.000 0.000", "Cu 1.283 2.223 0.000", "Cu 2.567 0.000 0.000", "Cu -1.283 -2.223 0.000", "Cu 1.283 -2.223 0.000", "Cu -2.567 0.000 0.000", "Cu -1.283 2.223 0.000", "Cu 1.285 0.742 -2.105", "Cu -1.285 -0.742 2.105", "Cu 1.285 -0.742 2.105", "Cu 0.000 -1.484 -2.105", "Cu 0.000 1.484 2.105", "Cu -1.285 0.742 -2.105", "Cu 2.524 1.457 2.068", "Cu -2.524 -1.457 -2.068", "Cu 0.000 -2.915 2.068", "Cu 2.524 -1.457 -2.068", "Cu -2.524 1.457 2.068", "Cu 0.000 2.915 -2.068", "Cu 3.793 2.190 0.000", "Cu 0.000 4.379 0.000", "Cu 3.793 -2.190 0.000", "Cu 2.536 -2.923 2.073", "Cu 1.264 -3.658 -2.073", "Cu -1.264 3.658 2.073", "Cu -2.536 2.923 -2.073", "Cu 1.265 0.731 4.145", "Cu -1.265 -0.731 -4.145", "Cu 0.000 -1.461 4.145", "Cu 1.265 -0.731 -4.145"]}, "run_times": ["r²SCAN relaxation of the perfect crystal, in the DFT code (1 atoms): 12 s on 8 vCPUs (AMD EPYC).", "r²SCAN relaxation of a fault, with single points of it and of the perfect crystal, in the DFT code (11 atoms): 221 s on 16 vCPUs (AMD EPYC).", "a search of a guest's sites and forms on the learned potential PET-MAD (132 atoms): 57 s on 16 vCPUs (AMD EPYC).", "r²SCAN runs of the wide cell without a guest, in the DFT code, 2 runs (132 atoms): 57 to 160 s each on 16 vCPUs (AMD EPYC).", "r²SCAN relaxation and single point of a guest at one site, in the DFT code, 5 runs (132 atoms): 936 to 1,349 s each on 16 vCPUs (AMD EPYC).", "PBEsol search for the perfect crystal's volume, in the DFT code (1 atoms): 4 s on 8 vCPUs (AMD EPYC).", "PBEsol single points on r²SCAN's structures, in the DFT code, 4 runs (132 atoms): 312 to 623 s each on 16 vCPUs (AMD EPYC).", "RPBE search for the perfect crystal's volume, in the DFT code (1 atoms): 6 s on 8 vCPUs (AMD EPYC).", "RPBE single points on r²SCAN's structures, in the DFT code, 4 runs (132 atoms): 303 to 617 s each on 16 vCPUs (AMD EPYC)."]}